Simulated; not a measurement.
{"title": "Selective deposition: binding and first reactions of RuO₄ [ruthenium tetroxide] on Si(110), with one H on each top Si atom", "notation": "A star marks what is bound to the surface. ·H marks a molecule or ligand that has taken up a hydrogen.", "series": [{"series": "Selective deposition: RuO₄ [ruthenium tetroxide] on each surface", "what_changes": "the surface"}, {"series": "Selective deposition: each precursor on Si(110), with one H on each top Si atom", "what_changes": "the precursor"}], "method": {"slab": "The slab was cut from the bulk crystal, with 5 atomic layers and an H-capped back. The lowest layer and its H are held. For this record DFT relaxed all but the 24 held atoms of the slab's 84 (Si₆₀H₂₄), in a periodic cell of 11.53 by 10.87 Å at 90° (1.25 nm²) that is 27.5 Å high.", "dft": "Plane-wave PAW DFT, with a cutoff of 540 eV (around which the plane waves fade out), a 2×2 mesh of k-points shifted from Γ by 0.5 and 0.5 of a step, Gaussian smearing of 0.01 eV and a dipole correction. Each gas is one molecule in a box, at the same cutoff. Structures were converged on r²SCAN+rVV10's own forces, to 0.03 eV/Å unless a doubt says otherwise, by our optimiser, in which a learned potential only chooses the next point. Each energy is then a single point with a search for lower electronic states, magnetic ones included. The values in HSE06-D3(BJ), optB88-vdW and rev-vdW-DF2 are such single points on r²SCAN+rVV10's structures, and not those methods' own minima or saddles. ωB97M-V was run only where r²SCAN+rVV10 gives the slab a gap of over 1.2 eV in all the states concerned.", "search_for_poses": "Poses of the whole molecule were proposed by the learned potential PET-MAD-S 1.6.0 and another learned potential, from 208 starts and by brief heating. DFT relaxed 7 of the lowest. The bound state is the lowest that stayed whole, of those and of the reactions' own starts, and a lower one may exist.", "search_for_reactions": "The sorts of reaction were chosen by rule, from the molecule's groups and the face's sites. Each was searched with the potential PET-MAD (PET-MAD-S 1.6, learned from r²SCAN without spin), with D3(BJ) added, from many docked starts at a few sites of each kind and from the lowest poses, by climbing from half-made bonds and by driving them. A second search with a learned potential proposed further paths. DFT followed the likeliest paths of the likeliest sorts, going by their tops and by how firmly their products are held. A product is its own path's, and a lower one may lie at another site. A saddle has a negative curvature in DFT, and was followed down on both sides. No barrier was searched for between the gas, the bound state and a path's own start. A lower path, or another reaction altogether, may exist.", "warnings": "The optimiser's points go through the program's interface for dynamics, which can warn of a trajectory's energy whenever the search jumps to an unrelated structure. A real change of electronic state at a given structure shows against its single point, and is then listed as a doubt.", "states": "All of these are r²SCAN+rVV10's, unless a key names another method. An atom's number is its place in the cell, and a bonded neighbour is any atom within about 1.3 times the sum of the covalent radii, which at a saddle can be a mere contact. Energies count from the surface before the step, with any arriving gas far away. An imaginary wavenumber is from DFT's curvature along a direction that the optimiser's model gave, so its size is a lower limit. Bader's charges are left out where their basins were doubtful, and on a slab with covalent bonds between like atoms, where their signs can mislead. Löwdin's are on another scale, and are too positive by the electrons that their orbitals miss, as their mean shows. A slab's gap and edges are those of the whole thin slab at its k-points, surface states and underside included, so they aren't the material's own. Those points omit Γ, so they can overstate even the slab's gap, and serve only to compare states. Where a molecule has no bound empty level, its LUMO is a state of its box. The dipole is the whole cell's, and is positive where its positive end is on top. Lists of vibrations hold the other atoms still, and so can give a smaller imaginary one. Positions are those of the molecule and the atoms that hold it, with the vacuum along +z."}, "known_errors": ["This method's transition states missed our check against measurements: r²SCAN+rVV10 put 18 of 19, mostly of small molecules on silicon and metals, lower against the gas than experiments do, and was off by 0.38 eV on average (76% of their mean size, or 3.7 decades in a rate at 250 °C), and rev-vdW-DF2 by 0.30 eV (59%). A second check judged r²SCAN+rVV10's mean errors by pass marks that we fixed beforehand. Its measurements are mostly of small molecules, and its desorptions mostly of weakly bound ones, near 200 K. The 55 free-energy barriers to desorption from metals were 22% off, mostly too high, which passes, but is no better than guessing one value for all (rev-vdW-DF2 was 30% off, mostly too low, and misses). Without Au and Ag r²SCAN+rVV10's error is 32%, which would miss. The 31 on bare oxides and graphite were 18% off, which passes (rev-vdW-DF2 was 29% off, and misses). The 20 prefactors of desorption were 1.5 decades off, mostly too high, which only just passes, but is no better than guessing one value for all. The 16 free-energy barriers to a first reaction on metals were 26% off, mostly too low, which misses (rev-vdW-DF2 was 26% off, mostly too low, and misses). The 14 free-energy barriers to a layer's decomposition on metals were 51% off, mostly too high, which misses, and is no better than guessing one value for all (rev-vdW-DF2 was 50% off, and misses). The worst was four times too high, in a perfect layer that left its fragments no free site, and 3 more layers gave no value. The 10 chances that a precursor reacts at a collision were 4.2 decades off, too high in 8, which misses, and is no better than guessing one value for all (rev-vdW-DF2 was 4.0 decades off, too high in 8, and misses). About half of those references are our estimates from the dose that saturates a face, whereas the calculation is for its best site. The 12 chances that H₂ or CH₄ reacts at a collision with a metal were 1.6 decades off, too high in 12, which passes (rev-vdW-DF2 was 1.0 decades off, too high in 10, and passes). The 43 full layers' densities were 27% off, which misses. On metals the outcome was right for 42 of 43 molecules that react on heating, and 18 of 27 that leave whole, which misses. Another 5 of its slowest cases hadn't ended. No rate was checked for a precursor of Mo, Ru or Hf, on a native oxide, or for any precursor on a layer.", "In r²SCAN+rVV10, 39 bound states moved by 0.02 eV on average (1% of the binding), and by 0.2 eV at most. The tops of 34 fastest reactions moved by 0.11 eV (11% of the barrier): four were lower by 0.1 to 0.5 eV, and three were higher, the worst by 0.8 and 1.2 eV. Once a slower reaction's top fell by 0.5 eV, which made it the fastest. Both searches share their potentials and their rules for sites, so they can miss the same path.", "Outside the rates, energies are electronic ones, extrapolated to no smearing, with no zero-point, thermal or entropy terms and no spin–orbit coupling. They hold for this slab and coverage, and the slab's size wasn't varied for this case.", "The face is one ideal slab, without steps, defects or impurities other than any that its description names, and it carries one such molecule in each cell.", "These are calculated steps on ideal slabs, and no forecast of whether or where a film grows, even where the methods agree. A rule that we built on such steps called 22 of 50 published cases of selective deposition rightly (44%), where always saying “no selectivity” gets 25."], "doubts": ["Some of these results are doubtful; see the notes after them."], "binding": {"value": {"quantity": "adsorption energy, which is negative where it binds. With its sign turned it's the barrier to desorption, if none lies in the way of adsorption", "eV": {"r²SCAN+rVV10": -0.35, "HSE06-D3(BJ)": -0.36, "optB88-vdW": -0.41, "rev-vdW-DF2": -0.31}, "agreement": "The slab's 4 methods with dispersion agree on the sign, and span 0.10 eV, or 29% of r²SCAN+rVV10's value."}, "relaxed_poses_above_the_lowest_in_r²SCAN+rVV10_eV": "0.00 (it reacted), 0.04 (it reacted), 0.22 (it reacted), 3.05 (it reacted), 3.61 (it reacted), 5.50, 5.50. These are the relaxations' own energies, before any search for a lower magnetic state.", "held_by": "no bond or hydrogen bond, going by distances", "shortest_distances_Å": {"its Ru to the face's Si": 3.89}, "states": {"the surface alone": {"bonded_neighbours_Å": {"Si49": "H73 1.50, Si56 2.34, Si58 2.34, Si46 2.35", "Si58": "H82 1.50, Si51 2.34, Si49 2.34, Si40 2.35"}, "loewdin_charges_e": {"Si49": 0.14, "Si58": 0.14, "mean of all atoms": 0.04}, "gap_eV": {"r²SCAN+rVV10": 2.07, "HSE06-D3(BJ)": 2.5}, "band_edges_from_the_vacuum_eV": {"r²SCAN+rVV10": {"highest_filled": -5.3, "lowest_empty": -3.23}, "HSE06-D3(BJ)": {"highest_filled": -5.52, "lowest_empty": -3.02}}, "dipole_e_Å": 0.0}, "the free molecule": {"bonded_neighbours_Å": {"Ru85": "O89 1.68, O86 1.68, O88 1.68, O87 1.68", "O88": "Ru85 1.68"}, "loewdin_charges_e": {"Ru85": 1.99, "O88": -0.44, "mean of all atoms": 0.05}, "homo_lumo_gap_eV": {"r²SCAN+rVV10": 3.5, "HSE06-D3(BJ)": 4.49}}, "the bound molecule": {"bonded_neighbours_Å": {"Si49": "H73 1.49, Si46 2.35, Si56 2.35, Si58 2.35", "Si58": "H82 1.50, Si51 2.34, Si49 2.35, Si40 2.35", "Ru85": "O89 1.68, O86 1.69, O87 1.69, O88 1.69", "O88": "Ru85 1.69"}, "loewdin_charges_e": {"Si49": 0.13, "Si58": 0.14, "Ru85": 1.97, "O88": -0.47, "mean of all atoms": 0.04}, "gap_eV": {"r²SCAN+rVV10": 0.08, "HSE06-D3(BJ)": 0.21}, "dipole_e_Å": -0.22}}, "vibrations": {"method": "r²SCAN+rVV10, harmonic, with imaginary wavenumbers written as negative", "moving_atoms": "O4Ru", "zero_point_energy_less_the_reactants_eV": 0.0, "wavenumbers_per_cm": [979, 966, 964, 923, 353, 350, 340, 317, 315, 62, 55, 53, 40, 23, 16]}, "positions_Å": "Si40 7.68 6.79 12.97; Si46 5.77 2.72 12.95; Si49 5.77 4.08 14.87; Si51 9.61 4.08 14.89; Si56 3.84 5.42 14.88; Si58 7.69 5.42 14.88; H73 5.76 3.15 16.04; H82 7.68 6.33 16.07; Ru85 5.78 5.24 18.58; O86 5.77 6.81 17.95; O87 4.40 4.43 18.03; O88 7.14 4.43 18.01; O89 5.79 5.29 20.26"}, "reactions": [{"sort": "addition of the face's Si–H to its oxo ligand", "equation": "Si–H* + RuO₄ → Si–(RuO₄·H)*", "reacting_bonds": {"where_the_path's_search_began": "at a SiH bonded to three Si, with that group's own hydrogen", "bonds_to_form": ["H77–O89", "O87–Si53"], "bonds_to_break": ["Si53–H77"]}, "outcome": "One saddle was found on the path.", "doubts": ["Some of these results are doubtful; see the notes after them."], "clusters": "A value “on a cluster” is the slab's in HSE06-D3(BJ), plus the named method's less HSE06-D3(BJ)'s on H10O4RuSi4, which is cut from each structure around the reacting atoms, with H on its 7 cut bonds. A gas is its own cluster. Those runs are the DFT code's, all-electron and scalar-relativistic, with the functionals in x2c-TZVPPall with added diffuse functions, and with no counterpoise correction. CCSD(T) is on restricted Hartree–Fock orbitals, with a frozen core and frozen natural orbitals, in x2c-TZVPPall, and MP2 adds the step to x2c-QZVPPall with diffuse functions, without extrapolating. Whatever the cluster leaves out, such as most of a molecule's binding by dispersion, stays the hybrid's. As a test of the cut, the change from r²SCAN+rVV10 to HSE06-D3(BJ) in the reaction energy differs by 0.07 eV between cluster and slab, or 2% of that value.", "values": [{"quantity": "barrier, from the bound molecule to the highest saddle", "eV": {"r²SCAN+rVV10": 0.17, "HSE06-D3(BJ)": 0.14, "optB88-vdW": 0.13, "rev-vdW-DF2": 0.11}, "agreement": "The slab's 4 methods with dispersion span 0.06 eV, or 35% of r²SCAN+rVV10's value."}, {"quantity": "energy of the highest saddle, from the reactants apart", "eV": {"r²SCAN+rVV10": -0.18, "HSE06-D3(BJ)": -0.22, "optB88-vdW": -0.28, "rev-vdW-DF2": -0.2, "ωB97M-V on a cluster": 0.0}, "agreement": "The slab's 4 methods with dispersion agree on the sign, and span 0.10 eV, or 56% of r²SCAN+rVV10's value."}, {"quantity": "reaction energy with all the products on the surface, from the reactants apart", "eV": {"r²SCAN+rVV10": -2.9, "HSE06-D3(BJ)": -3.67, "optB88-vdW": -2.66, "rev-vdW-DF2": -2.54, "ωB97M-V on a cluster": -4.2}, "agreement": "The slab's 4 methods with dispersion agree on the sign, and span 1.13 eV, or 39% of r²SCAN+rVV10's value."}], "notes": ["In the potential, 1 of the 10 paths that were found reached the product with no saddle.", "CCSD(T) on a cluster gave no energy for the arriving gas, the path's start, the saddle and the path's end. Its T₁ diagnostic of 0.031 is too large for one reference to be trusted."], "states": [{"state": "the path's start", "is": "a minimum", "energy_eV": -0.26, "lengths_Å": {"H77–O89": 2.31, "O87–Si53": 3.08, "Si53–H77": 1.5}, "bonded_neighbours_Å": {"Si53": "H77 1.50, Si60 2.34, Si56 2.34, Si44 2.35", "H77": "Si53 1.50", "O87": "Ru85 1.69", "O89": "Ru85 1.69"}, "loewdin_charges_e": {"Si53": 0.15, "H77": -0.05, "O87": -0.47, "O89": -0.46, "mean of all atoms": 0.04}, "gap_eV": {"r²SCAN+rVV10": 0.04, "HSE06-D3(BJ)": 0.16}, "dipole_e_Å": -0.23}, {"state": "the saddle", "is": "a saddle", "energy_eV": -0.18, "lengths_Å": {"H77–O89": 1.79, "O87–Si53": 2.4, "Si53–H77": 1.54}, "angles_deg": {"Si53–H77–O89": 153, "H77–Si53–O87": 67}, "imaginary_wavenumber_per_cm": 130, "bonded_neighbours_Å": {"Si53": "H77 1.54, Si56 2.34, Si60 2.34, Si44 2.40", "H77": "Si53 1.54", "O87": "Ru85 1.72", "O89": "Ru85 1.71"}, "loewdin_charges_e": {"Si53": 0.21, "H77": 0.01, "O87": -0.51, "O89": -0.48, "mean of all atoms": 0.04}, "gap_eV": {"r²SCAN+rVV10": 0.26, "HSE06-D3(BJ)": 0.66}, "dipole_e_Å": -0.3}, {"state": "the path's end", "is": "a minimum", "energy_eV": -2.9, "lengths_Å": {"H77–O89": 0.97, "O87–Si53": 1.68, "Si53–H77": 3.79}, "bonded_neighbours_Å": {"Si53": "O87 1.68, Si44 2.35, Si56 2.35, Si60 2.35", "H77": "O89 0.97", "O87": "Si53 1.68, Ru85 1.90", "O89": "H77 0.97, Ru85 1.87"}, "loewdin_charges_e": {"Si53": 0.56, "H77": 0.4, "O87": -0.7, "O89": -0.62, "mean of all atoms": 0.04}, "gap_eV": {"r²SCAN+rVV10": 0.56, "HSE06-D3(BJ)": 1.09}, "dipole_e_Å": -0.34}], "vibrations_at_its_top": {"method": "r²SCAN+rVV10, harmonic, with imaginary wavenumbers written as negative", "moving_atoms": "HO4RuSi", "zero_point_energy_less_the_reactants_eV": -0.02, "wavenumbers_per_cm": [1695, 975, 967, 916, 869, 824, 654, 377, 349, 347, 337, 321, 316, 304, 154, 109, 94, 42, 23, 11, -113]}, "positions_Å": {"the saddle": "Si44 1.92 2.73 12.96; Si53 1.92 4.11 14.92; Si56 3.86 5.43 14.88; Si60 -0.01 5.43 14.88; H77 1.92 2.87 15.84; Ru85 1.91 3.44 18.48; O86 0.48 3.51 19.37; O87 1.91 4.66 17.26; O88 3.32 3.52 19.39; O89 1.92 2.08 17.45", "the path's end": "Si44 1.92 2.71 12.93; Si53 1.92 4.09 14.83; Si56 3.85 5.44 14.89; Si60 -0.01 5.44 14.88; H77 2.09 1.32 17.40; Ru85 1.81 3.58 17.88; O86 0.24 4.08 18.19; O87 1.93 2.98 16.09; O88 3.21 4.42 18.26; O89 2.00 1.77 18.26"}, "notes_on_the_results": {"doubts": ["Another proposed path, which might be lower, came to nothing in DFT. The path has a hump, at which no saddle was found."]}}], "other_sorts_that_were_searched": [{"sort": "scission of its Ru–O bond", "equation": "RuO₄ → RuO₃* + O*", "outcome": "In DFT its product fell back, with no barrier."}, {"sort": "a reaction in which the face's Si–Si bond parts", "equation": "RuO₄ → RuO₃(H)* + O*, with what it took from the face in brackets", "outcome": "A proposed pose had this reaction, but DFT found no way to it from the gas."}], "rates": {"about": "Rates are by transition-state theory, from each named method's energies on r²SCAN+rVV10's structures, with a value for each temperature. The spread is the range of the methods' logarithms. rev-vdW-DF2 and optB88-vdW are close kin, so their agreement shows little. Gases are ideal, with their translation, rigid rotation, symmetry number and spin. Calculated vibrations are r²SCAN+rVV10's harmonic ones, of the whole molecule and of the surface's light atoms that it engages. A small imaginary one counts as real, and any under 50 cm⁻¹ is raised to that. Every site is taken to cover 0.2 nm², to match the calculated one, to ignore its neighbours and to trap each molecule that strikes it while it's empty. Desorption follows from that by detailed balance. “At once” marks a constant over kT/h, about 10¹³ s⁻¹, where this theory fails and no spread is given. A reaction's rate is how fast an unreacted site is converted for good, if that were its only reaction. A product can fall back until its by-product leaves, or until a further step uses it up, which is assumed to take a second. Only the time that a site spends unreacted is counted, so a rate can exceed that step's. The rate includes the wait for a molecule, so it can't exceed the collisions, and methods that all reach that limit may still differ on the barrier. Tunnelling, other conformers and a weakly bound molecule's free gliding are left out, so the spread isn't the whole error. These are single steps on an ideal face, and not rates of growth.", "celsius": [150, 250, 350, 450], "gas_pressure_Pa": 10, "log10_collisions_with_a_site_per_second": [4.3, 4.3, 4.2, 4.2], "the_whole_molecule": {"vibrations": "calculated", "entropy_of_adsorption_J_per_mol_K_at_250_C_and_1_bar": -131, "desorption": {"log10_prefactor_per_second_at_250_C": 14.9, "arrhenius_activation_energy_eV_at_250_C": {"r²SCAN+rVV10": 0.24, "rev-vdW-DF2": 0.2, "optB88-vdW": 0.3, "HSE06-D3(BJ)": 0.25}, "log10_rate_constant_per_second": {"r²SCAN+rVV10": [12.0, 12.5, 12.9, 13.1], "rev-vdW-DF2": [12.4, 12.9, "at once", "at once"], "optB88-vdW": [11.3, 12.0, 12.4, 12.7], "HSE06-D3(BJ)": [11.8, 12.4, 12.8, 13.0], "spread": [1.1, 0.9, null, null]}}, "log10_share_of_sites_taken_if_it_did_not_react": {"r²SCAN+rVV10": [-7.7, -8.3, -8.7, -8.9], "rev-vdW-DF2": [-8.1, -8.6, -9.0, -9.2], "optB88-vdW": [-7.0, -7.7, -8.2, -8.5], "HSE06-D3(BJ)": [-7.5, -8.2, -8.6, -8.9], "spread": [1.1, 0.9, 0.8, 0.7]}}, "reactions": [{"equation": "Si–H* + RuO₄ → Si–(RuO₄·H)*", "vibrations": "calculated", "over_its_transition_state_from_the_bound_molecule": {"log10_prefactor_per_second_at_250_C": 11.9, "arrhenius_activation_energy_eV_at_250_C": {"r²SCAN+rVV10": 0.15, "rev-vdW-DF2": 0.08, "optB88-vdW": 0.11, "HSE06-D3(BJ)": 0.12}, "log10_rate_constant_per_second": {"r²SCAN+rVV10": [10.2, 10.5, 10.8, 10.9], "rev-vdW-DF2": [11.0, 11.1, 11.3, 11.4], "optB88-vdW": [10.7, 10.9, 11.1, 11.2], "HSE06-D3(BJ)": [10.5, 10.8, 11.0, 11.1], "spread": [0.8, 0.6, 0.5, 0.5]}}, "log10_reverse_rate_constant_per_second": {"r²SCAN+rVV10": [-18.3, -12.3, -8.3, -5.4], "rev-vdW-DF2": [-13.6, -8.5, -5.1, -2.7], "optB88-vdW": [-14.2, -9.1, -5.6, -3.1], "HSE06-D3(BJ)": [-27.0, -19.4, -14.2, -10.5], "spread": [13.4, 10.9, 9.1, 7.8]}, "log10_chance_that_a_colliding_molecule_reacts_before_it_leaves": {"r²SCAN+rVV10": [-1.8, -2.0, -2.1, -2.2], "rev-vdW-DF2": [-1.5, -1.8, -1.9, -2.0], "optB88-vdW": [-0.7, -1.1, -1.4, -1.5], "HSE06-D3(BJ)": [-1.3, -1.6, -1.8, -1.9], "spread": [1.1, 0.9, 0.7, 0.7]}, "log10_rate_per_site_per_second": {"r²SCAN+rVV10": [2.5, 2.2, 2.1, 2.0], "rev-vdW-DF2": [2.8, 2.5, 2.3, 2.2], "optB88-vdW": [3.6, 3.2, 2.9, 2.6], "HSE06-D3(BJ)": [3.0, 2.6, 2.4, 2.2], "spread": [1.1, 1.0, 0.8, 0.6]}}]}, "notes_on_the_results": {"doubts": ["In r²SCAN+rVV10 the bound molecule closes the slab's gap, so part of an electron has probably moved between them, and the binding may depend more than usual on the cell and the functional.", "The search for poses also met a reacted state (RuO₄ → RuO₃(H)* + O*, with what it took from the face in brackets) at about -5.8 eV in r²SCAN+rVV10, below the bound molecule and every product on the surface that is given. No path to it is given, so the molecule may be held more firmly than these values and rates suggest."]}, "run_times": ["placing of the adsorbate's starts, by geometry alone: 3 s on 4 vCPUs (AMD EPYC).", "relaxations with a learned potential, and not DFT, 2 runs (89 atoms): 1 to 23 s each on one shared H100.", "anneals by molecular dynamics, and relaxations with a learned potential, and not DFT, 3 runs (89 atoms): 11 to 36 s each on one shared H100.", "search for poses with the learned potential PET-MAD-S 1.6.0 and D3 (89 atoms): 869 s on 16 vCPUs (Intel Xeon).", "r²SCAN+rVV10 relaxation, with the learned potential PET-MAD choosing the steps, 13 runs (84 to 89 atoms): 38 to 246 s each on 16 vCPUs (AMD EPYC, Intel Xeon).", "r²SCAN+rVV10 single point, with a search for lower electronic states, 12 runs (84 to 89 atoms): 53 to 487 s each on 16 vCPUs (AMD EPYC, Intel Xeon).", "r²SCAN+rVV10 relaxation of a molecule in the DFT code, with the learned potential PET-MAD choosing the steps (5 atoms): 27 s on 8 vCPUs (AMD EPYC).", "r²SCAN+rVV10 single point of a molecule in the DFT code, with a search for lower electronic states (5 atoms): 35 s on 8 vCPUs (AMD EPYC).", "search for the step's paths with the learned potential PET-MAD and D3(BJ), 2 runs (89 atoms): 3,984 to 7,078 s each on 16 vCPUs (AMD EPYC).", "first guesses at the step's saddles with the learned potential PET-MAD and D3(BJ), 2 runs (89 atoms): 182 to 285 s each on 16 vCPUs (Intel Xeon).", "searches for saddles and their ends with a learned potential, and not DFT, 5 runs (89 atoms): 27 to 766 s each on one shared H100.", "turning groups about their bonds, with no energies: 3 s on 4 vCPUs (Intel Xeon).", "checks of the proposed structures with the learned potential PET-MAD and D3(BJ) (89 atoms): 119 s on 8 vCPUs (Intel Xeon).", "r²SCAN+rVV10 search for saddles and their ends in the DFT code, with the learned potential PET-MAD choosing the steps, 3 runs (89 atoms): 2,601 to 6,770 s each on 32 vCPUs (Intel Xeon).", "rev-vdW-DF2 single point of a molecule in the DFT code, with a search for lower electronic states (5 atoms): 14 s on 8 vCPUs (AMD EPYC).", "optB88-vdW single point of a molecule in the DFT code, with a search for lower electronic states (5 atoms): 13 s on 8 vCPUs (AMD EPYC).", "HSE06-D3(BJ) single point of a molecule in the DFT code, with a search for lower electronic states (5 atoms): 16 s on 8 vCPUs (AMD EPYC).", "rev-vdW-DF2 single point, with a search for lower electronic states, 3 runs (84 to 89 atoms): 101 to 221 s each on 16 vCPUs (Intel Xeon).", "optB88-vdW single point, with a search for lower electronic states, 3 runs (84 to 89 atoms): 119 to 295 s each on 16 vCPUs (Intel Xeon).", "HSE06-D3(BJ) single point, with a search for lower electronic states, 3 runs (84 to 89 atoms): 482 to 1,109 s each on 16 vCPUs (Intel Xeon).", "rev-vdW-DF2 single points on 3 structures in the DFT code, with a search for lower electronic states (89 atoms): 848 s on 16 vCPUs (Intel Xeon).", "optB88-vdW single points on 3 structures in the DFT code, with a search for lower electronic states (89 atoms): 789 s on 16 vCPUs (Intel Xeon).", "HSE06-D3(BJ) single points on 3 structures in the DFT code, with a search for lower electronic states (89 atoms): 2,407 s on 16 vCPUs (Intel Xeon).", "r²SCAN+rVV10 search for saddles and their ends in the DFT code, with the learned potential PET-MAD choosing the steps, 2 runs (89 atoms): 6,083 to 7,934 s each on 16 vCPUs (Intel Xeon).", "r²SCAN+rVV10 force constants by finite differences in the DFT code, 4 runs (84 to 89 atoms): 243 to 1,981 s each on 16 vCPUs (AMD EPYC, Intel Xeon).", "r²SCAN+rVV10 force constants by finite differences in the DFT code (5 atoms): 96 s on 8 vCPUs (AMD EPYC).", "single points of a molecule or a capped cluster in HSE06-D3(BJ), ωB97M-V, r²SCAN+rVV10, in a triple-zeta basis, in the DFT code, 5 runs (5 to 19 atoms): 8 to 150 s each on 8 vCPUs (Intel Xeon).", "CCSD(T) of a molecule or a capped cluster in a triple-zeta basis, with MP2 in a quadruple-zeta one, in the DFT code, 2 runs (5 to 14 atoms): 50 to 342 s each on 8 vCPUs (Intel Xeon).", "CCSD(T) of a molecule or a capped cluster in a triple-zeta basis, with MP2 in a quadruple-zeta one, in the DFT code, 3 runs (19 atoms): 323 to 856 s each on 32 vCPUs (AMD EPYC, Intel Xeon)."]}